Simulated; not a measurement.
{"formula": "BeCdSn2As4", "space_group": "I-4", "property": "point defect", "of": {"defect": "O on As's site"}, "method": {"name": "r²SCAN+rVV10 supercell at one k-point, searched from several starting structures in PBEsol, corrected for its size, and set against HSE06's band edges", "program": "VASP 6.6.1, with our DFT code for the band edges and the permittivity, and pydefect 0.10.1 for the correction"}, "notes": ["Charges from +1 to −1 were calculated, in a supercell of 48 atoms whose images lie 10.9 Å apart. There, at one mean-value k-point, away from Γ, VASP relaxed twelve defect structures with PBEsol, and then, with r²SCAN+rVV10, the best at each charge that the defect held. A relaxation stops, often at its first step in the second functional, once it is predicted to gain under 4 meV more in the first or 8 meV in the second, and that gain is counted. One that runs out of steps may have up to 50 meV left. The size correction (after Kumagai and Oba) uses a static permittivity of 13.9 to 14.1 by axis, from our DFT code's perturbation theory with r²SCAN. That functional gives this crystal a direct gap of only 0.51 eV, so the permittivity is a rough one, from a coarse k-mesh that avoids the points of high symmetry.", "O₂ is taken as no richer than at 1000 K and 1 bar, and all else is at 0 K.", "The remaining notes are on the crystal's structure and ground state.", "With spin–orbit coupling a gap in r²SCAN+rVV10 is usually too narrow, so it needn't be nearer the real one than the gap without."], "caution": "Some of these results are doubtful; see the notes after them.", "values": {"host_band_gap_eV": 0.83, "stable_charges": [1, 0, -1], "transition_levels": [{"charges": "+1/0", "above_valence_band_eV": 0.0, "below_conduction_band_eV": 0.83}, {"charges": "0/-1", "above_valence_band_eV": 0.2, "below_conduction_band_eV": 0.64}], "formation_energy_with_fermi_level_at_valence_band_top_eV": {"+1": 3.64, "0": 3.64, "-1": 3.84}, "formation_energy_with_fermi_level_in_mid_gap_eV": 3.42, "growth_for_these_energies": {"favours_the_defect": "most", "chemical_potentials_from_elements_at_0_K_eV": {"O": -5.23, "As": -0.03}, "in_equilibrium_with": ["the phases into which the crystal would decompose, in its place", "solid BeSnAs₂ from the Materials Project", "solid SnAs from the Materials Project", "solid BeO from the Materials Project"]}, "unpaired_electrons": {"+1": 0, "0": 1, "-1": 0}, "capture_of_a_carrier": {"charge_before": 0, "captures": "electron", "zero_phonon_line_eV": 0.64, "relaxation_energy_eV": 0.39, "mean_phonon_energy_meV": 25, "huang_rhys_factor": 15.8, "classical_barrier_to_nonradiative_capture_eV": 0.04, "emission_peak_if_radiative_eV": null, "emission_width_at_300_K_eV": null}}, "structure": {"cell": {"a": 5.817, "c": 11.733}, "sites": [["Be", "2a", 0, 0, 0], ["Cd", "2c", 0, 0.5, 0.25], ["Sn", "2b", 0, 0, 0.5], ["Sn", "2d", 0, 0.5, 0.75], ["As", "8g", 0.2238, 0.2248, 0.8854]], "relaxed_in": "r²SCAN+rVV10", "starting_structure": "a calculated one from the Open Quantum Materials Database"}, "ground_state": {"method": "r²SCAN+rVV10", "program": "our DFT code", "energy_above_hull_meV_per_atom": 22, "magnetic_order": "none"}, "notes_on_the_results": {"notes": ["Aligned by the mean electrostatic potential, HSE06's valence-band top lies 0.17 eV below r²SCAN+rVV10's, and its conduction-band bottom 0.18 eV above r²SCAN+rVV10's, whose gap is 0.49 eV with the supercell's settings. These values leave out spin–orbit coupling, which narrows the ground state's gap by 0.10 eV. Unless it is said below, a deep level stays put while those edges move, so its depth changes by that edge's shift.", "At a charge of +1, it has 1 Be at 1.56 Å, 1 Sn at 2.09 Å and 1 Cd at 2.41 Å, where As had 1 Be at 2.28 Å, 2 Sn at 2.60 to 2.64 Å and 1 Cd at 2.61 Å (of which 1 Sn is now 3.50 Å away), and lies 0.5 Å off the site. At a charge of 0, with one unpaired electron and 37% of the atoms' spin on one Sn, it has 1 Be at 1.56 Å, 1 Sn at 2.09 Å and 1 Cd at 2.39 Å, where As had 1 Be at 2.28 Å, 2 Sn at 2.60 to 2.64 Å and 1 Cd at 2.61 Å (of which 1 Sn is now 3.22 Å away), and lies 0.6 Å off the site. At a charge of −1, it has 1 Be at 1.55 Å, 1 Sn at 2.08 Å and 1 Cd at 2.36 Å, where As had 1 Be at 2.28 Å, 2 Sn at 2.60 to 2.64 Å and 1 Cd at 2.61 Å (of which 1 Sn is now 3.24 Å away), and lies 0.9 Å off the site.", "These energies put the crystal 22 meV per atom above its competing phases of other formulas, which is within the functional's error, so it is taken as level with them, which narrows the chemical potentials' range or fixes them.", "At a charge of 0 the defect can capture an electron from the conduction-band bottom, which frees 0.64 eV. The atoms then move, by 4.2 amu^½ Å in mass-weighted distance, and give 0.39 eV to phonons, so the emission peaks at 0.24 eV. Of that relaxation, 0.03 eV is the correction for the cell's size, mostly for the ions' polarisation beyond it. The motion and its forces are only those within the cell. By the forces that set off that motion, the phonons' mean energy is 25 meV, and so the Huang–Rhys factor is 16. That makes the band 0.23 eV wide at half its height in the cold, and 0.35 eV at 300 K. The two states' parabolas cross 0.04 eV up, which is the classical barrier to capture without light. Any error in HSE06's gap passes into these energies. Stiff modes rule the phonons' mean energy, so the Huang–Rhys factor is a lower bound. By these energies so much of what the capture frees goes to phonons that it would hardly give light, so its peak and width are only for information. In our tests in GaN, this method's emission peaks were 0.15 to 0.9 eV too low.", "The level (+1/0) lies inside r²SCAN's own valence band, and would leave the gap if it moved with that edge to HSE06's. The level (+1/0) lies so near the valence-band top that the charge +1 may not be stable. The charge 0 is stable by only 0.10 eV, which is within this method's error, so it may not be stable at all. Only the nearest neighbours are listed, so longer bonds may be left out.", "The remaining notes are on the crystal's structure and ground state.", "In r²SCAN+rVV10, a gap as narrow as this crystal's is often half the real one, or less."], "on_the_method": {"known_error": "Twenty donors' levels were 0.15 eV from measured ones on average, but the seven deeper than 0.1 eV were 0.4 off and the worst 1.4; formation energies were 0.5 eV off for Schottky and Frenkel pairs, nearly all in halides, and a like calculation of neutral oxygen vacancies was 0.8 eV off."}}, "run_times": {"this_property": ["Our DFT code, r²SCAN single point, 2 runs (8 atoms): 9 s (4×4×4 k-mesh) and 15 s (200 k-points) on 4 vCPUs (AMD EPYC).", "Our DFT code, r²SCAN single point with band energies, 2 runs (8 atoms, 128 k-points): 10 s (bands at 3 k-points) and 24 s (bands at 97 k-points) on 4 vCPUs (AMD EPYC).", "Our DFT code, HSE06 single point with band energies (8 atoms, 75 k-points, bands at 1 k-point): 44 s on 16 vCPUs (AMD EPYC).", "Our DFT code, r²SCAN single point with band energies (8 atoms, 5×5×5 k-mesh, bands at 4 k-points): 15 s on 4 vCPUs (AMD EPYC).", "Our DFT code, r²SCAN DFPT permittivity and Born charges with their ground state (8 atoms, 4×4×4 k-mesh): 3.2 min on 16 vCPUs (AMD EPYC).", "Our DFT code, r²SCAN DFPT Γ-point phonons with their ground state (8 atoms, 4×4×4 k-mesh): 11 min on 16 vCPUs (AMD EPYC).", "pydefect, finite-size charge corrections, 15 runs: 2 to 4 s each on 4 vCPUs (AMD EPYC), summing to 36 s.", "Its runs, timed or not, include those on the perfect crystal, and any on an element, but not those behind its hull of competing phases."]}}